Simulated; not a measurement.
{"formula": "Li2O", "space_group": "Fm-3m", "property": "point defect", "of": {"defect": "S on O's site"}, "method": {"name": "r²SCAN supercell at one k-point, searched from several starting structures in PBEsol, relaxed in VASP, given its energies by single points in our DFT code, corrected for its size, and set against HSE06's band edges", "program": "VASP 6.6.1 for the supercells' structures, with our DFT code for their energies, our DFT code for the band edges and the permittivity, and pydefect 0.10.1 for the correction", "known_error": "This sort of defect wasn't checked systematically, but donors' levels deeper than 0.1 eV were 0.4 eV from measured ones on average, and anion vacancies' 0.6 eV, and localised holes were up to 0.8 eV too deep; formation energies were 0.5 eV off for Schottky and Frenkel pairs, nearly all in halides, and a like calculation of neutral oxygen vacancies was 0.8 eV off. All those tests but the oxygen vacancies' had VASP's energies for the supercells, and not our DFT code's. The cells weren't relaxed again in our DFT code, which would usually change the energies only slightly. A capture's relaxation and emission peak are more sensitive to that."}, "notes": ["O₂ is taken as no richer than at 1000 K and 1 bar, and all else is at 0 K.", "The remaining notes are on the crystal's structure and ground state.", "The gap in r²SCAN is typically 20 to 30% too narrow, by our tests."], "caution": "Some of these results are doubtful; see the notes after them.", "structure": {"cell": {"a": 4.573}, "sites": [["Li", "8c", 0.25, 0.25, 0.25], ["O", "4a", 0, 0, 0]], "relaxed_in": "r²SCAN", "starting_structure": "a measured one from the Crystallography Open Database"}, "values": {"host_band_gap_eV": 6.66, "stable_charges": [1, 0], "transition_levels": [{"charges": "+1/0", "above_valence_band_eV": 1.11, "below_conduction_band_eV": 5.55, "kind": "hole localised at the defect"}], "formation_energy_with_fermi_level_at_valence_band_top_eV": {"+2": 1.39, "+1": 0.84, "0": 1.95}, "formation_energy_with_fermi_level_in_mid_gap_eV": 1.95, "growth_for_these_energies": {"favours_the_defect": "most", "chemical_potentials_from_elements_at_0_K_eV": {"S": -1.03, "O": -2.44}, "in_equilibrium_with": ["solid Li₂S from the Materials Project"]}, "unpaired_electrons": {"+1": 1, "0": 0}, "capture_of_a_carrier": {"charge_before": 1, "captures": "electron", "zero_phonon_line_eV": 5.55, "relaxation_energy_eV": 0.86, "mean_phonon_energy_meV": 80, "huang_rhys_factor": 10.7, "classical_barrier_to_nonradiative_capture_eV": 6.42, "emission_peak_if_radiative_eV": 4.69, "emission_width_at_300_K_eV": 0.65}}, "ground_state": {"method": "r²SCAN", "program": "our DFT code", "energy_above_hull_meV_per_atom": 0, "magnetic_order": "none"}, "notes_on_the_results": {"notes": ["Charges from +4 to −2 were calculated, in a supercell of 81 atoms whose images lie 9.7 Å apart. There, at one mean-value k-point, away from Γ, VASP relaxed 21 defect structures with PBEsol, and then, with r²SCAN, the best at each charge that the defect held. A relaxation stops, often at its first step in the second functional, once it is predicted to gain under 4 meV more in the first or 8 meV in the second, and that gain is counted. One that runs out of steps may have up to 50 meV left. The size correction (after Kumagai and Oba) uses a static permittivity of 7.0.", "Aligned by the mean electrostatic potential, HSE06's valence-band top lies 0.82 eV below r²SCAN's, and its conduction-band bottom 0.08 eV above r²SCAN's, whose gap is 5.76 eV with the supercell's settings. Unless it is said below, a deep level stays put while those edges move, so its depth changes by that edge's shift.", "The formation energies and levels are from single points in our DFT code with r²SCAN, at the same k-point, on the structures that VASP relaxed: the perfect cell's and the defect's at charges of +4, +3, +2, +1 and 0, and also as the trapped hole distorts it. The elements' energies are our DFT code's too, as the chemical potentials are. The structures, the spins, the orbitals that decide which states count and the relaxation that follows a capture are VASP's. So are r²SCAN's own gap and band edges above, and the energy by which the perfect crystal traps a carrier, which therefore compares only roughly with the energies here.", "At the level (+1/0) the hole is localised on a single S (one with 8 Li neighbours). Its energy is taken from the orbital that it empties, in the distorted cell with that orbital filled, since r²SCAN would spread it out, and moves with the valence-band top from r²SCAN to HSE06.", "At a charge of 0, it has 8 Li at 2.19 Å, where O had 8 Li at 1.98 Å. At a charge of +1 the defect has the localised hole. 46% of its orbital is on one S, with 30% in all on two O nearby. The S's 8 bonds to Li, of 2.19 Å, lengthen by between 0.04 and 0.08 Å.", "At a charge of +2 it or the atoms near it can rearrange, but the best such structure that was found misses being stable by 0.55 eV where it comes nearest: it has 1 O at 1.78 Å and 2 Li at 2.13 Å, where O had 8 Li at 1.98 Å, and lies 0.6 Å off the site, and one O atom has moved 0.8 Å towards the defect's site.", "At a charge of +1 the defect can capture an electron from the conduction-band bottom, which frees 5.55 eV. The atoms then move, by 0.8 amu^½ Å in mass-weighted distance, and give 0.86 eV to phonons, so the emission peaks at 4.69 eV. Of that relaxation, 0.48 eV is the correction for the cell's size, mostly for the ions' polarisation beyond it. The motion and its forces are only those within the cell. By the forces that set off that motion, the phonons' mean energy is 80 meV, and so the Huang–Rhys factor is 11. That makes the band 0.62 eV wide at half its height in the cold, and 0.65 eV at 300 K. The two states' parabolas cross 6.4 eV up, which is the classical barrier to capture without light. Any error in HSE06's gap passes into these energies. Stiff modes rule the phonons' mean energy, so the Huang–Rhys factor is a lower bound. In our tests in GaN, this method's emission peaks were 0.15 to 0.9 eV too low.", "By this method a hole also traps itself in the perfect crystal, by 0.48 eV, so no more than the rest of its depth binds it to the defect.", "The size correction reaches 1.7 eV, so the energy at a charge of +2 is less sure. An electron that might trap itself beside it wasn't sought. Only the nearest neighbours are listed, so longer bonds may be left out. HSE06 often makes so wide a gap too narrow, by a few tenths of an eV or, in the widest, by over 2 eV, so levels may lie further from one edge or both than is given, and one just inside the true gap may be missed. The edges' error also passes into the formation energies of charged states, and of those with a shallow or localised carrier."]}, "run_times": {"this_property": ["Our DFT code, r²SCAN single point, 8 runs: from 1 s (3 atoms, 7×7×7 k-mesh) to 52 s (81 atoms, 1 k-point, spin-polarised, charged cell) on 4 vCPUs, summing to 3.8 min.", "Our DFT code, HSE06 single point with band energies (3 atoms, 6×6×6 k-mesh, bands at 1 k-point): 3 s on 16 vCPUs (Intel Xeon).", "Our DFT code, r²SCAN single point with band energies, 2 runs (3 atoms, 9×9×9 k-mesh): 1 s (bands at 4 k-points) and 1 s (bands at 37 k-points) on 4 vCPUs.", "Our DFT code, r²SCAN DFPT Γ-point phonons, permittivity and Born charges with their ground state (3 atoms, 7×7×7 k-mesh): 3 s on 4 vCPUs (AMD EPYC).", "pydefect, finite-size charge corrections, 30 runs: 2 to 4 s each on 4 vCPUs, summing to 67 s.", "Its runs, timed or not, include those on the perfect crystal, and any on an element, but not those behind its hull of competing phases."]}}